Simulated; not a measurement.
{"formula": "ZnInGaO4", "space_group": "R3m", "property": "point defect", "of": {"defect": "Cd on Zn's site"}, "method": {"name": "DD-RSH-CAM supercell at one k-point, with the atoms relaxed from where r²SCAN left them after a search in PBEsol, and corrected for its size", "program": "VASP 6.6.1, with our DFT code for the band gap and the permittivities, and pydefect 0.10.1 for the correction", "known_error": "This sort of defect wasn't checked systematically, but donors' levels deeper than 0.1 eV were 0.4 eV from measured ones on average, and anion vacancies' 0.2 eV; those tests had no relaxation in the hybrid. This method failed a later check on impurities of many sorts, though it would have passed without the cases in Ge. It missed 6 of 24 measured levels, and we allowed at most a fifth. With each missed one put at a band edge, it was off by 19% of the gap on average, and a guess of mid-gap by 28%. That leaves out 82 more, which it hadn't settled or hadn't been run for. Of the 17 in hosts other than Ge it missed 3, and was off by 14%, against that guess's 25%."}, "notes": ["Charges from +2 to −2 were calculated, in a supercell of 63 atoms whose images lie 9.9 Å apart. There, at one mean-value k-point, away from Γ, VASP relaxed 20 defect structures with PBEsol, and then, with r²SCAN, the best at each charge that the defect held. A relaxation stops, often at its first step in the second functional, once it is predicted to gain under 4 meV more in the first or 8 meV in the second, and that gain is counted. One that runs out of steps may have up to 50 meV left. The size correction (after Kumagai and Oba) uses a static permittivity of 9.4 to 13.0 by axis.", "An electron that might trap itself beside it wasn't sought. Only the nearest neighbours are listed, so longer bonds may be left out.", "The remaining notes are on the crystal's structure and ground state.", "The gap of an oxide of Zn, Cd, In or tetravalent Sn in r²SCAN is often half the real one."], "caution": "Some of these results are doubtful; see the notes after them.", "values": {"stable_charges": null, "transition_levels": null}, "structure": {"cell": {"a": 3.311, "c": 25.764}, "sites": [["Zn", "3a", 0, 0, 0], ["In", "3a", 0, 0, 0.2157], ["Ga", "3a", 0, 0, 0.4316], ["O", "3a", 0, 0, 0.0977], ["O", "3a", 0, 0, 0.3553], ["O", "3a", 0, 0, 0.5074], ["O", "3a", 0, 0, 0.9235]], "relaxed_in": "r²SCAN", "starting_structure": "a calculated one from the Materials Project"}, "ground_state": {"method": "r²SCAN", "program": "our DFT code", "energy_above_hull_meV_per_atom": 22, "magnetic_order": "none"}, "notes_on_the_results": {"notes": ["The defect's levels aren't settled, since the search for a trapped hole found only one that has at most a quarter of its orbital on any one atom, and whose depth this method can't give. Such a carrier can still be a small polaron that one atom shares with its neighbours. By r²SCAN or r²SCAN+rVV10, with the self-interaction taken out, most that we examined had over two thirds of their orbital on seven atoms. What follows is what came out all the same, and none of it is settled.", "VASP then relaxed the perfect cell and two of the defect's structures in DD-RSH-CAM, on the same lattice. The perfect cell's atoms moved by up to 0.02 Å, which gained 0.05 eV, and the defect's structures were given the same moves beforehand. The valence-band top is the perfect cell's highest level, moved by r²SCAN's step from its k-point to the true top. The gap of 4.47 eV is DD-RSH-CAM's by our DFT code on r²SCAN's structure, plus the 0.05 eV by which relaxing widened it at the cell's k-point. DD-RSH-CAM's share of exact exchange falls from 100% at short range to 24% at long range, which is the inverse of the crystal's electronic permittivity, and is half way between at 0.3 Å.", "As the Fermi level rises through the gap, the defect's charge goes from +1 to 0. (+1/0) lies 1.14 eV above the valence-band top and 3.33 eV below the conduction-band bottom.", "Counting from the valence-band top, the study from r²SCAN's energies, in HSE06's gap of 3.0 eV, has no level in the gap.", "At a charge of 0, it has 5 O at 2.11 to 2.48 Å, where Zn had 5 O at 1.99 to 2.52 Å. At a charge of +1, with one unpaired electron and 78% of the atoms' spin on one O, it has 5 O at 2.10 to 2.43 Å, where Zn had 5 O at 1.99 to 2.52 Å.", "The defect's own relaxation in DD-RSH-CAM gained 0.56 eV at +1 and 0.01 eV at 0. At a charge of +1 the hybrid started from a structure that may spread the hole too far in so polar a crystal, so its level may be deeper.", "At a charge of +1 the defect can capture an electron from the conduction-band bottom, which frees 3.33 eV. Its luminescence isn't settled, since its levels aren't, so these numbers are only for information. The atoms then move, by 2.9 amu^½ Å in mass-weighted distance, and give 1.22 eV to phonons, so the emission peaks at 2.11 eV. Of that relaxation, 0.31 eV is the correction for the cell's size, mostly for the ions' polarisation beyond it. The motion and its forces are only those within the cell. By the forces that set off that motion, the phonons' mean energy is 46 meV, and so the Huang–Rhys factor is 27. That makes the band 0.56 eV wide at half its height in the cold, and 0.66 eV at 300 K. The two states' parabolas cross 0.91 eV up, which is the classical barrier to capture without light. Any error in DD-RSH-CAM's gap passes into these energies.", "No functional gave this defect settled charges or levels, so there are none to compare.", "Across a series of dopants on Zn's site in this crystal, r²SCAN, HSE06 and DD-RSH-CAM mostly agree on the trend of the levels that all three give as values. Among 15 dopants, 74 pairs of those levels have the same charges and lie at least 5% of the gap apart in some functional, and all three put 62 of these pairs in the same order. That leaves out any level that one of them doesn't settle, on which they may agree less. On whether a dopant can turn positive, negative, both or neither anywhere in the gap, they agree for 13 of the 15 whose stable charges all three give."]}, "run_times": {"this_property": ["Our DFT code, r²SCAN DFPT permittivity and Born charges with their ground state (7 atoms, 256 k-points, further k-points of its own for the field's response): 12 s on 16 vCPUs (AMD EPYC).", "Our DFT code, RPA@r²SCAN dielectric matrix at one q-point with its ground state (7 atoms, 16 k-points, 732 empty bands, 150 eV screening cutoff): 9 s on 4 vCPUs (AMD EPYC).", "Our DFT code, DD-RSH-CAM single point (7 atoms, 121 k-points): 15 s on 16 vCPUs (AMD EPYC).", "Our DFT code, DD-RSH-CAM's screened stand-in single point with band energies (7 atoms, 121 k-points, bands at 3 k-points): 36 s on 16 vCPUs (AMD EPYC).", "Our DFT code, r²SCAN single point (7 atoms, 121 k-points): 4 s on 4 vCPUs (AMD EPYC).", "Our DFT code, HSE06 single point with band energies (7 atoms, 121 k-points, bands at 3 k-points): 31 s on 16 vCPUs (AMD EPYC).", "Our DFT code, r²SCAN single point with band energies (7 atoms, 432 k-points, bands at 4 k-points): 5 s on 4 vCPUs (AMD EPYC).", "Our DFT code, r²SCAN DFPT Γ-point phonons, permittivity and Born charges with their ground state (7 atoms, 256 k-points, further k-points of its own for the field's response): 15 s on 16 vCPUs (AMD EPYC).", "pydefect, finite-size charge corrections, 27 runs: 2 to 5 s each on 4 vCPUs, summing to 72 s.", "Its runs, timed or not, include those on the perfect crystal, and the semilocal search for the defect's structures."]}}